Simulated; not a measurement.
{"formula": "SrPbU2O8", "space_group": "R-3m", "property": "refractive index and optical absorption", "method": {"name": "r²SCAN by independent particles, moved to HSE06's gap, without excitons, local fields, phonons or spin–orbit coupling", "program": "dft", "known_error": "In our tests on 54 crystals with direct gaps over 1.2 eV, it missed the refractive index measured below the gap by 3% on average, while Abbe numbers were about a quarter too high, and absorption near the edge was often only half the measured."}, "notes": ["The onsets share the error of HSE06's gap. In our three tests on gaps that end in an empty f level, HSE06 without spin–orbit coupling lay 0 to 1.1 eV above the measured optical gap.", "Coordinates of k are in the reciprocal axes of the conventional cell.", "The remaining notes are on the crystal's structure and ground state.", "Where empty 5f levels set the gap, that in r²SCAN can be far narrower than a hybrid functional's, and we haven't tested it against measurement.", "With spin–orbit coupling a gap in r²SCAN is usually too narrow, so it needn't be nearer the real one than the gap without."], "caution": "Some of these results are doubtful; see the notes after them.", "values": {"refractive_index_at_long_wavelengths": 2.39, "electronic_permittivity": 5.71, "refractive_index_at_589_nm": 2.52, "refractive_index_at_589_nm_by_polarisation": {"across c": 2.54, "along c": 2.49}, "birefringence_at_long_wavelengths": 0.004, "birefringence_at_589_nm": 0.053, "abbe_number": 13, "onset_of_direct_absorption_at_1_per_μm_eV": 3.4, "onset_above_band_gap_eV": 0.27, "onset_of_direct_absorption_at_10_per_μm_eV": 3.66, "direct_absorption_at_589_nm_per_μm": 0, "efficiency_of_an_ideal_solar_cell_0.5_μm_thick_by_direct_absorption_percent": 1.4}, "structure": {"cell": {"a": 3.919, "c": 37.612}, "sites": [["Sr", "3a", 0, 0, 0], ["Pb", "3b", 0, 0, 0.5], ["U", "6c", 0, 0, 0.251], ["O", "6c", 0, 0, 0.0692], ["O", "6c", 0, 0, 0.1983], ["O", "6c", 0, 0, 0.3035], ["O", "6c", 0, 0, 0.4287]], "relaxed_in": "r²SCAN", "starting_structure": "a calculated one, made by putting other elements into a structure from the Materials Project or the Crystallography Open Database and relaxing it with the learned potential PET-OMat"}, "ground_state": {"method": "r²SCAN", "program": "dft", "energy_above_hull_meV_per_atom": 9, "magnetic_order": "none"}, "notes_on_the_results": {"notes": ["Every transition is moved up by 1.18 eV, which makes the least direct gap 3.40 eV, as in HSE06. The band gap in HSE06 is 3.13 eV, and without phonons nothing is absorbed between the two.", "The transition across r²SCAN's least direct gap, at a point near k = (0.31, 0.32, 0.83), is weak: its Kane energy 2|p|²/m is 0.11 eV, as a mean over polarisations (0.16 across c and 0.02 along c). That is summed over the 4 transitions within about 0.03 eV of the lowest. The first transition at that point whose mean Kane energy is 1 eV or more lies 1.99 eV higher.", "The polarisations' onsets lie close together: their spread, from where one reaches 1 per μm to where all do, is 0.06 eV.", "Up to 10 eV, the mean ε₂, smoothed by 0.1 eV, has peaks of 10 at 4.1 eV, 6.3 at 5.3 eV and 5.5 at 7.3 eV.", "Sunlight (AM1.5G) offers 1.3 mA/cm² above the band gap of 3.13 eV, of which a film 500 nm thick on a mirror, with no reflection at its front, absorbs 0.6 by direct transitions. With only the radiative loss of a perfect absorber with that gap, a film's efficiency would be 1.4%.", "With an empty 5f shell, the real absorption can begin far under HSE06's gap. UO₃'s begins about 1 eV under it (Wei et al., Chem. Sci. 16, 6744, 2025), and uranyl salts absorb from 2.5 eV (Skrodzki et al., Sci. Rep. 8, 11629, 2018), though our HSE06 gives UO₂F₂ a gap of 5.0 eV. If p, d or f levels of Pb and uranium form a band edge, spin–orbit coupling mixes them, which can brighten a weak or forbidden transition, though not one that parity forbids. r²SCAN misplaces the f levels of uranium, so the transitions from or to them are unreliable.", "Spin–orbit coupling, which is left out, narrows the least direct gap by 0.33 eV, and may move the onsets by as much. A solar cell's efficiency could be far from this one."]}, "run_times": {"this_property": ["HSE06 single point with band energies (12 atoms, 64 k-points, bands at 5 k-points): 36 s on 16 vCPUs (AMD EPYC).", "r²SCAN single point with independent-particle optics (12 atoms, 98 k-points, 116 bands, k·p interpolation between the k-points): 61 s on 4 vCPUs (Intel Xeon).", "r²SCAN single point with independent-particle optics (12 atoms, 98 k-points, 1 k-point for the optics, 47 empty bands): 7 s on 4 vCPUs (AMD EPYC).", "Together these used 14 vCPU-minutes."]}}